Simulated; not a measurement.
{"formula": "La2Rh3Bi5", "space_group": "Cmc2_1", "property": "band gap", "method": {"name": "HSE06, without phonons or spin–orbit coupling, but for the values that name the coupling", "program": "dft", "known_error": "In our tests HSE06 closed several narrow gaps, of up to 0.3 eV, and an optical one of 0.75 eV. A zero can also be false where the real crystal has a lower symmetry."}, "values": {"band_gap_eV": 0.0, "band_gap_with_spin_orbit_eV": 0.0}, "structure": {"cell": {"a": 4.708, "b": 27.222, "c": 7.611}, "sites": [["La", "4a", 0, 0.0262, 0], ["La", "4a", 0, 0.3316, 0.0315], ["Rh", "4a", 0, 0.1022, 0.7553], ["Rh", "4a", 0, 0.2734, 0.5563], ["Rh", "4a", 0, 0.4477, 0.7905], ["Bi", "4a", 0, 0.0956, 0.3767], ["Bi", "4a", 0, 0.203, 0.834], ["Bi", "4a", 0, 0.2141, 0.2572], ["Bi", "4a", 0, 0.3782, 0.5082], ["Bi", "4a", 0, 0.4545, 0.1683]], "relaxed_in": "r²SCAN+rVV10", "starting_structure": "a calculated one from the Alexandria database"}, "ground_state": {"method": "r²SCAN+rVV10", "program": "dft", "energy_above_hull_meV_per_atom": 35, "band_gap_eV": 0.0, "band_gap_with_spin_orbit_eV": 0.0, "magnetic_order": "none"}, "notes_on_the_results": {"notes": ["When HSE06 is made self-consistent with spin–orbit coupling, there is still no gap."]}, "run_times": {"this_property": ["HSE06 single point with band energies (20 atoms, 36 k-points, bands at 13 k-points): 3.0 min on 32 vCPUs (Intel Xeon).", "r²SCAN+SOC single point with band energies (20 atoms, 60 k-points, with a search for the band edges over many further k-points): 1.8 min on 16 vCPUs (Intel Xeon).", "HSE06+SOC single point with band energies (20 atoms, 36 k-points, bands at 3 k-points): 35 min on 8 vCPUs (Intel Xeon).", "r²SCAN single point (20 atoms, 20 k-points): 49 s on 4 vCPUs (Intel Xeon).", "r²SCAN single point (20 atoms, 288 k-points): 51 s on 16 vCPUs (Intel Xeon).", "r²SCAN single point with band energies (20 atoms, 135 k-points, bands at 118 k-points): 1.8 min on 16 vCPUs (Intel Xeon).", "Together these used 7.5 vCPU-hours."]}}